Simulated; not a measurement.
{"formula": "Mn3Co5", "space_group": "Cmmm", "property": "Bader charges", "method": {"name": "r²SCAN, with Bader's analysis of the density", "program": "our DFT code", "known_error": "In our tests on over 100 crystals, our DFT code's and VASP's mean charges of an element differed by 0.01 e in the median, and by about 0.3 e at most, in perchlorates, where our DFT code's match a calculation with all the electrons."}, "notes": ["Sites are numbered by element in the order of the structure's list, and are given only where an element's atoms differ by 0.05 e or more.", "A Bader charge is not an oxidation state: in a salt it's usually smaller, and in an alloy it also counts how the atoms share the space.", "Our own script averages the atoms' charges, and gives any maximum of the density on a bond between two like atoms of a non-metal or metalloid to those atoms.", "Electrons between the atoms, as in an electride, count as an atom's unless the density has a maximum there.", "The remaining notes are on the crystal's structure and ground state.", "r²SCAN puts the magnetic metals Cr, Fe and Co too low in energy beside many of their compounds, so one that has been made can seem unstable, most of all where that element is among its competing phases.", "r²SCAN can give a metal moments that are too large, or that the real one lacks, and can choose the wrong order.", "r²SCAN's large moments on Mn made several metals' volumes over 5% too large in our tests."], "caution": "The crystal's structure or ground state is in some doubt; see the notes after the results.", "structure": {"cell": {"a": 5.708, "b": 8.066, "c": 4.032}, "sites": [["Mn", "2a", 0, 0, 0], ["Mn", "4j", 0, 0.2455, 0.5], ["Co", "2b", 0.5, 0, 0], ["Co", "4e", 0.25, 0.25, 0], ["Co", "4h", 0.26, 0, 0.5]], "relaxed_in": "r²SCAN", "starting_structure": "a calculated one from the Alexandria database"}, "values": {"mean_charges_e": {"Mn": 0.45, "Co": -0.27}, "charges_of_unlike_sites_e": {"Co1": 0.0, "Co2": -0.34, "Co3": -0.34}, "mean_basin_volumes_Å3": {"Mn": 10.7, "Co": 12.1}}, "ground_state": {"method": "r²SCAN", "program": "our DFT code", "energy_above_hull_meV_per_atom": 18, "magnetic_order": "ferromagnetic"}, "notes_on_the_results": {"notes": ["The remaining notes are on the crystal's structure and ground state.", "The crystal's relaxation moved far from the starting structure."]}, "run_times": {"this_property": ["Our DFT code, r²SCAN single point with Bader charges (8 atoms, 864 k-points, spin-polarised): 56 s on 16 vCPUs (AMD EPYC)."]}}